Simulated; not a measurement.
{"formula": "C8H12FeK2N12", "space_group": "R-3", "property": "electric field gradients and quadrupole couplings", "method": {"name": "r²SCAN+rVV10", "program": "dft", "known_error": "In our tests on 74 crystals, 83 quadrupole couplings of various elements lay typically 10% from the measured ones, and within 25% four times in five, though small ones can be far off."}, "notes": ["The gradients are for atoms at rest. Vzz is the tensor's principal value of largest size. A coupling is the size of eQVzz/h, for the isotope's tabulated quadrupole moment Q (Stone, IAEA, INDC(NDS)-0833, 2021). A site's number counts its element's sites in the structure's order.", "Our tests had no ²H, and no ¹⁴N in a molecule. Where water or a CH₃, NH₃ or NH₄ group turns, a measured coupling is an average, and can be far smaller.", "The remaining notes are on the crystal's structure and ground state.", "The gap in r²SCAN+rVV10 is typically 20 to 30% too narrow, by our tests."], "values": {"sites": {"K": {"Vzz_1e21_V_per_m2": -0.143, "asymmetry": 0.0, "isotope": "39K", "quadrupole_coupling_size_MHz": 0.208, "highest_NQR_line_MHz": 0.104}, "Fe": {"Vzz_1e21_V_per_m2": -0.23, "asymmetry": 0.0}, "C1": {"Vzz_1e21_V_per_m2": 2.82, "asymmetry": 0.0}, "C2": {"Vzz_1e21_V_per_m2": -6.25, "asymmetry": 0.04}, "N1": {"Vzz_1e21_V_per_m2": -6.83, "asymmetry": 0.02, "Vzz_axis": "towards a neighbouring C", "isotope": "14N", "quadrupole_coupling_size_MHz": 3.38, "highest_NQR_line_MHz": 2.55}, "N2": {"Vzz_1e21_V_per_m2": -8.32, "asymmetry": 0.34, "Vzz_axis": "at 86° to the line to its nearest atom, an H", "isotope": "14N", "quadrupole_coupling_size_MHz": 4.11, "highest_NQR_line_MHz": 3.43}, "H1": {"Vzz_1e21_V_per_m2": 3.2, "asymmetry": 0.21, "isotope": "2H", "quadrupole_coupling_size_MHz": 0.221, "highest_NQR_line_MHz": 0.177}, "H2": {"Vzz_1e21_V_per_m2": 3.69, "asymmetry": 0.17, "isotope": "2H", "quadrupole_coupling_size_MHz": 0.255, "highest_NQR_line_MHz": 0.202}}}, "structure": {"cell": {"a": 8.243, "c": 20.991}, "sites": [["K", "6c", 0, 0, 0.1787], ["Fe", "3a", 0, 0, 0], ["C", "6c", 0, 0, 0.4119], ["C", "18f", 0.0711, 0.2125, 0.9484], ["N", "18f", 0.0083, 0.5616, 0.4183], ["N", "18f", 0.0316, 0.1749, 0.4127], ["H", "18f", 0.0501, 0.5492, 0.0782], ["H", "18f", 0.0741, 0.8, 0.5956]], "relaxed_in": "r²SCAN+rVV10", "starting_structure": "a calculated one from the Materials Cloud three-dimensional crystals database, as copied in the data set Massive Atomic Diversity"}, "ground_state": {"method": "r²SCAN+rVV10", "program": "dft", "energy_above_hull_meV_per_atom": 56, "magnetic_order": "none"}, "notes_on_the_results": {"notes": ["By Löwdin's projections, N1's p orbital along the axis of Vzz holds 1.48 electrons, and the two across it 1.22 each on average; N2's p orbital along the axis of Vzz holds 1.68 electrons, and the two across it 1.28 each on average. These counts move charge from anions to cations, so they compare only between sites with like neighbours, and to about 0.03 electron. In our tests such counts followed large changes of a gradient, but not always those of about 10%."]}, "run_times": {"this_property": ["r²SCAN+rVV10 single point with electric field gradients (35 atoms, 98 k-points): 9 s on 16 vCPUs (AMD EPYC).", "r²SCAN+rVV10 single point (35 atoms, 98 k-points): 13 s on 16 vCPUs (AMD EPYC).", "Together these used 5.9 vCPU-minutes."]}}